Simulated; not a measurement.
{"material": "amorphous SiO₂/largely crystalline HfO₂ with an oxide layer of 50% Ge and 50% La, at 3.6×10¹⁴ cations/cm²", "family": "thinner and thicker dipole layers between amorphous silica and largely crystalline hafnia", "design": {"dopant": "La", "codopant": "Ge", "share": 50, "cations": 4}, "added_cations_1e14_per_cm2": {"Ge": 1.81, "La": 1.81}, "method": "Learned potentials made this structure. NEP89 quenched the two films, and PET-MAD relaxed them, and then, with every mass set to 25 u, melted the middle of the stack at 5000 K, held it at 3200 K for 4.5 ps, cooled it to 1400 K in 9 ps and then to 100 K, and relaxed it. r²SCAN at 500 eV (PAW, Γ point, dipole correction) then relaxed it for up to 12 steps, towards 0.12 eV/Å. Atoms tagged 0 stayed where the potentials put them, and those tagged 2 moved as one body. The undoped stacks' and crystalline oxides' values were calculated beforehand in the DFT code, with the same PAW files. A threshold shift is the vacuum step of a blank, which is the same stack with a layer of HfO₂, less this stack's. The blank's layer has as many cations as this one. What HSE06 adds to the blank is taken from a blank with eight. No cell was tested for whether bonds still join the silica to the hafnia.", "check_against_measurements": "At this dose the method failed its check. With La, Al and Y, mean shifts from the blank were 0.165 V off, where predicting no shift gives 0.166, though the three came out in the measured order. From the stack with no layer, which wasn't the check's zero, they were 0.05 V off. The measured values were interpolated or scaled from other doses, and the other elements and quantities are unchecked at this one. No measured shift was compared for Ge. Measured with La alone, in other stacks: −55 mV for each 10¹⁴/cm² (Suarez-Segovia et al., IEEE Electron Device Letters), and −0.35 V from a cap of unknown dose (Sato et al., VLSI Symposium 2008).", "limits": "There is no silicon channel, gate metal or fixed charge, and the layer was put at the interface by hand. The potentials have no explicit long-range electrostatics. PET-MAD's energies favour large dipoles more than r²SCAN's do, so it probably exaggerates differences between layers. The slab's free faces can set its gap. The melt's height is fixed by an assumed volume for each oxide, which the added thickness mostly repeats.", "note": "This is one small glass. Its step scatters from glass to glass by 0.6 to 1.2 V, depending on the layer, so only the mean of many is a prediction. A state's shares are as the DFT code divides it among the atoms, and another division would give other shares.", "zero_of_the_shifts": "The blank only adds HfO₂ to HfO₂, which should shift nothing, yet its vacuum step lies 0.21 ± 0.05 V from that of the stack with no layer, for an unknown cause. So the zero of these shifts is unsure by about that much, and those from the blank were mostly more negative than the measured ones.", "threshold_shift_of_all_cells_V": {"mean": -0.225, "standard_error": 0.069, "cells": 127, "mean_from_the_stack_with_no_layer": -0.007}, "r2SCAN": {"vacuum_step_hafnia_less_silica_eV": 0.949, "slab_gap_eV": 2.594, "highest_filled_state_shares": {"O": 0.96, "Si": 0.0, "Hf": 0.04, "La": 0.0, "Ge": 0.0}, "lowest_empty_state_shares": {"O": 0.09, "Si": 0.0, "Hf": 0.02, "La": 0.89, "Ge": 0.0}, "threshold_shift_V": -1.462, "largest_force_left_eV_per_angstrom": 0.07, "dopants": {"Ge": {"effective_coordination_number": 3.95, "oxygen_bond_angstrom": 1.751, "share_of_its_oxygens_on_Si": 0.38, "share_of_its_oxygens_on_Hf": 0.62}, "La": {"effective_coordination_number": 4.55, "oxygen_bond_angstrom": 2.434, "share_of_its_oxygens_on_Si": 0.22, "share_of_its_oxygens_on_Hf": 0.89}}, "Si_O_Si_bridges": 40, "oxygens_on_one_Si": 15, "O_O_bonds": 0}, "structure_from_the_learned_potentials": {"cell_angstrom": [10.5, 10.5, 28.0], "elements": "O O O Si O O Si O O Si Si Si O O Si Si O Si O Si O Si Si Si O O Si O Si O O O Si Si O O Si O O Si O O Si O O O O O O O O O O Si O Si Si O O Si O O O O O O O O Si O O O O Hf Hf O O O O O O O O Hf Hf O O Hf O O O Hf O O O O Hf Hf O O O O Hf O Hf O O O Hf O Hf Hf O O O O O Hf Hf Hf O O O Hf Hf O O Hf O Hf O O O Hf O Hf O O O O Hf O Hf O La Ge Ge O O La O O O O O", "tags": "01101111001111000100001000001101110101111011110100001100111001111000101021211221222121121211111111222211122221221211122112212211122222112112221111111111111", "positions_angstrom": [[9.99, 1.163, 5.332], [6.582, 1.13, 10.902], [8.83, 8.933, 15.674], [6.334, 0.602, 7.122], [10.166, 8.349, 9.294], [2.94, 6.258, 14.37], [2.593, 10.484, 15.57], [2.645, 0.278, 11.466], [8.33, 4.993, 7.825], [7.31, 4.896, 9.089], [0.518, 1.75, 9.136], [4.555, 8.898, 9.774], [8.428, 9.72, 10.748], [0.254, 2.883, 10.268], [10.016, 8.405, 7.713], [2.273, 7.023, 6.942], [2.165, 5.665, 6.044], [6.899, 7.181, 11.205], [5.89, 4.426, 8.408], [10.462, 2.546, 6.121], [2.137, 4.033, 8.114], [7.879, 7.685, 5.899], [4.01, 3.762, 11.252], [8.198, 4.75, 6.208], [9.816, 9.944, 7.212], [5.176, 10.099, 6.57], [4.969, 8.501, 6.792], [7.59, 0.715, 6.104], [6.435, 2.27, 12.099], [6.822, 6.273, 9.868], [8.616, 7.689, 7.336], [1.105, 9.916, 15.199], [10.039, 4.315, 10.504], [10.005, 9.56, 10.344], [2.608, 6.528, 8.467], [8.429, 4.223, 10.102], [9.007, 10.452, 5.887], [3.148, 3.839, 12.595], [3.372, 4.929, 10.313], [7.065, 10.309, 10.121], [3.838, 2.382, 10.454], [3.49, 7.952, 6.348], [2.244, 9.215, 11.719], [8.464, 7.246, 11.672], [10.208, 0.494, 9.684], [5.602, 1.625, 13.326], [8.546, 9.016, 5.135], [4.231, 4.157, 14.979], [6.987, 0.029, 8.487], [0.841, 7.789, 6.991], [8.214, 6.169, 5.365], [1.482, 3.083, 5.761], [3.296, 8.404, 10.654], [9.023, 7.501, 16.395], [6.249, 7.796, 6.054], [5.566, 3.624, 7.009], [2.165, 5.194, 9.251], [1.126, 3.88, 14.389], [2.051, 1.236, 9.022], [2.477, 4.132, 6.529], [10.492, 2.224, 7.704], [3.123, 1.347, 14.916], [6.124, 8.837, 10.564], [4.343, 10.484, 9.505], [2.474, 8.66, 13.163], [5.664, 2.043, 7.322], [4.088, 3.887, 6.381], [4.992, 8.235, 8.381], [3.197, 0.98, 10.121], [6.736, 4.058, 5.961], [0.624, 5.342, 9.797], [9.41, 3.754, 5.778], [3.56, 0.386, 20.851], [9.721, 0.193, 16.165], [2.148, 5.643, 21.336], [9.286, 4.095, 16.348], [9.774, 1.906, 14.937], [8.768, 2.144, 22.815], [8.77, 9.14, 22.817], [1.811, 5.948, 19.13], [1.032, 0.393, 21.05], [6.284, 3.894, 21.051], [0.711, 9.144, 22.863], [6.911, 7.355, 18.29], [10.064, 0.392, 22.443], [2.657, 0.178, 17.202], [4.83, 6.914, 17.883], [2.149, 9.142, 21.336], [6.76, 3.567, 15.25], [8.769, 5.644, 22.818], [4.692, 10.442, 18.638], [0.764, 7.601, 18.293], [6.488, 2.003, 19.166], [0.631, 9.182, 11.426], [7.169, 5.591, 19.104], [4.627, 3.959, 18.125], [3.275, 5.467, 17.914], [4.917, 2.285, 15.059], [8.812, 7.387, 20.858], [3.518, 9.14, 22.809], [8.812, 0.388, 20.86], [0.71, 2.144, 22.864], [4.002, 8.852, 17.526], [7.34, 9.101, 19.212], [0.548, 3.274, 16.227], [6.284, 0.395, 21.05], [3.559, 3.89, 20.853], [1.031, 3.893, 21.048], [4.812, 7.393, 22.438], [2.108, 9.011, 19.146], [7.4, 9.144, 21.343], [2.147, 2.144, 21.335], [5.965, 6.842, 12.441], [5.958, 2.143, 22.864], [5.307, 1.67, 16.887], [0.023, 9.582, 17.8], [8.099, 0.949, 17.019], [4.811, 0.392, 22.436], [10.064, 3.892, 22.442], [1.311, 0.388, 18.693], [2.071, 4.359, 16.845], [1.034, 7.392, 21.05], [6.285, 7.394, 21.052], [4.401, 2.048, 18.761], [4.812, 3.892, 22.437], [5.959, 5.642, 22.865], [7.871, 2.706, 12.664], [8.538, 3.436, 14.388], [2.387, 7.413, 17.02], [7.399, 2.144, 21.342], [3.517, 2.141, 22.806], [3.519, 5.644, 22.807], [0.712, 5.642, 22.862], [10.064, 7.392, 22.442], [5.998, 8.971, 17.023], [1.65, 7.763, 14.777], [3.561, 7.388, 20.851], [2.396, 2.054, 19.189], [0.369, 1.594, 17.33], [8.809, 3.891, 20.86], [7.399, 5.644, 21.344], [5.958, 9.145, 22.864], [6.664, 0.1, 18.1], [0.104, 7.081, 16.189], [7.303, 3.733, 17.827], [2.691, 4.549, 14.131], [9.416, 6.254, 12.806], [3.562, 9.153, 15.513], [9.099, 7.398, 18.042], [5.977, 5.984, 14.548], [8.264, 5.47, 13.896], [7.543, 6.698, 16.288], [5.63, 3.661, 11.594], [10.036, 4.778, 12.06], [0.175, 7.13, 13.549]]}, "structure_after_r2SCAN": {"cell_angstrom": [10.5, 10.5, 28.0], "elements": "O O O Si O O Si O O Si Si Si O O Si Si O Si O Si O Si Si Si O O Si O Si O O O Si Si O O Si O O Si O O Si O O O O O O O O O O Si O Si Si O O Si O O O O O O O O Si O O O O Hf Hf O O O O O O O O Hf Hf O O Hf O O O Hf O O O O Hf Hf O O O O Hf O Hf O O O Hf O Hf Hf O O O O O Hf Hf Hf O O O Hf Hf O O Hf O Hf O O O Hf O Hf O O O O Hf O Hf O La Ge Ge O O La O O O O O", "tags": "01101111001111000100001000001101110101111011110100001100111001111000101021211221222121121211111111222211122221221211122112212211122222112112221111111111111", "positions_angstrom": [[9.99, 1.163, 5.332], [6.543, 1.123, 10.877], [8.728, 8.885, 15.584], [6.334, 0.602, 7.122], [10.152, 8.356, 9.29], [2.837, 6.219, 14.376], [2.484, 10.456, 15.497], [2.642, 0.249, 11.474], [8.33, 4.993, 7.825], [7.31, 4.896, 9.089], [0.507, 1.741, 9.143], [4.539, 8.904, 9.771], [8.406, 9.718, 10.74], [0.253, 2.883, 10.262], [10.016, 8.405, 7.713], [2.273, 7.023, 6.942], [2.165, 5.665, 6.044], [6.857, 7.164, 11.192], [5.89, 4.426, 8.408], [10.462, 2.546, 6.121], [2.137, 4.033, 8.114], [7.879, 7.685, 5.899], [3.975, 3.758, 11.267], [8.198, 4.75, 6.208], [9.816, 9.944, 7.212], [5.176, 10.099, 6.57], [4.969, 8.501, 6.792], [7.59, 0.715, 6.104], [6.39, 2.26, 12.078], [6.824, 6.282, 9.833], [8.616, 7.689, 7.336], [1.0, 9.888, 15.11], [10.027, 4.313, 10.49], [9.982, 9.568, 10.345], [2.608, 6.528, 8.467], [8.42, 4.207, 10.085], [9.007, 10.452, 5.887], [3.168, 3.86, 12.631], [3.331, 4.923, 10.324], [7.044, 10.305, 10.123], [3.768, 2.384, 10.467], [3.49, 7.952, 6.348], [2.224, 9.186, 11.712], [8.404, 7.249, 11.672], [10.166, 0.497, 9.664], [5.529, 1.619, 13.279], [8.546, 9.016, 5.135], [4.145, 4.127, 15.017], [6.987, 0.029, 8.487], [0.841, 7.789, 6.991], [8.214, 6.169, 5.365], [1.482, 3.083, 5.761], [3.269, 8.397, 10.616], [8.911, 7.457, 16.321], [6.249, 7.796, 6.054], [5.566, 3.624, 7.009], [2.148, 5.196, 9.253], [1.039, 3.788, 14.309], [2.029, 1.2, 9.022], [2.477, 4.132, 6.529], [10.492, 2.224, 7.704], [3.029, 1.333, 14.877], [6.102, 8.843, 10.551], [4.326, 10.488, 9.493], [2.442, 8.59, 13.132], [5.664, 2.043, 7.322], [4.088, 3.887, 6.381], [4.992, 8.235, 8.381], [3.174, 0.964, 10.136], [6.736, 4.058, 5.961], [0.595, 5.34, 9.752], [9.41, 3.754, 5.778], [3.421, 0.303, 20.769], [9.594, 0.145, 16.108], [2.009, 5.56, 21.254], [9.214, 4.056, 16.298], [9.681, 1.867, 14.88], [8.63, 2.061, 22.734], [8.632, 9.057, 22.735], [1.686, 5.873, 19.029], [0.894, 0.31, 20.969], [6.145, 3.811, 20.969], [0.572, 9.061, 22.781], [6.784, 7.302, 18.233], [9.926, 0.309, 22.361], [2.516, 0.095, 17.129], [4.71, 6.865, 17.768], [2.01, 9.06, 21.254], [6.678, 3.52, 15.2], [8.631, 5.561, 22.736], [4.553, 10.42, 18.564], [0.636, 7.54, 18.248], [6.387, 1.942, 19.113], [0.612, 9.198, 11.41], [7.047, 5.531, 19.016], [4.501, 3.912, 18.073], [3.174, 5.422, 17.833], [4.837, 2.259, 15.035], [8.673, 7.304, 20.776], [3.38, 9.058, 22.727], [8.674, 0.305, 20.778], [0.571, 2.061, 22.782], [3.88, 8.834, 17.449], [7.203, 9.036, 19.142], [0.459, 3.205, 16.17], [6.146, 0.312, 20.968], [3.42, 3.807, 20.771], [0.892, 3.81, 20.966], [4.673, 7.31, 22.356], [1.965, 8.946, 19.076], [7.261, 9.061, 21.262], [2.008, 2.061, 21.254], [5.873, 6.81, 12.373], [5.819, 2.06, 22.782], [5.196, 1.637, 16.846], [-0.102, 9.531, 17.717], [7.974, 0.893, 16.961], [4.673, 0.309, 22.354], [9.926, 3.809, 22.36], [1.182, 0.321, 18.632], [1.978, 4.342, 16.712], [0.895, 7.309, 20.968], [6.146, 7.311, 20.971], [4.281, 2.026, 18.757], [4.673, 3.81, 22.355], [5.82, 5.559, 22.783], [7.832, 2.689, 12.616], [8.464, 3.412, 14.367], [2.25, 7.402, 16.948], [7.26, 2.061, 21.261], [3.378, 2.058, 22.724], [3.38, 5.561, 22.726], [0.573, 5.559, 22.78], [9.925, 7.309, 22.36], [5.87, 8.954, 16.958], [1.564, 7.745, 14.775], [3.422, 7.306, 20.769], [2.278, 1.984, 19.095], [0.252, 1.537, 17.272], [8.67, 3.808, 20.778], [7.26, 5.561, 21.263], [5.82, 9.062, 22.782], [6.532, 0.054, 18.061], [-0.019, 7.016, 16.11], [7.229, 3.653, 17.807], [2.599, 4.509, 14.175], [9.365, 6.246, 12.792], [3.459, 9.129, 15.436], [8.975, 7.36, 17.965], [5.873, 5.954, 14.51], [8.207, 5.44, 13.848], [7.423, 6.665, 16.21], [5.605, 3.648, 11.536], [10.02, 4.794, 12.028], [0.118, 7.147, 13.484]]}, "run_times": ["melt and quench of 2 cells with the learned potential PET-MAD, 64 runs (155 atoms): 2,180 to 5,433 s each on 4 vCPUs (AMD EPYC, Intel Xeon).", "r²SCAN relaxation, 128 runs (155 atoms): 104 to 811 s each on 16 vCPUs (AMD EPYC, Intel Xeon).", "HSE06 single point, 4 runs (155 atoms): 494 to 588 s each on 16 vCPUs (AMD EPYC)."]}